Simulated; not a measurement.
{"formula": "LuNbO4", "space_group": "I4_1/a", "property": "Seebeck coefficient against doping and temperature", "of": {"carriers": "electrons"}, "method": {"name": "Boltzmann equation at a constant relaxation time, on r²SCAN's bands with spin–orbit coupling", "program": "The DFT code and BoltzTraP2 26.3.1", "known_error": "In our only tests with gaps over 1 eV in r²SCAN, on three oxides and TiCoSb, whose gaps reach 2.2 eV, it fell short of all 14 measured coefficients, typically by a third."}, "notes": ["BoltzTraP2 interpolated the bands from 209 k-points that symmetry leaves distinct, and misses further points near the edges by about 1 meV.", "Each mass is that of one parabolic band with as many electrons and the same conductivity or Seebeck coefficient.", "The values without an axis are for grains of all orientations side by side.", "While one sign of carrier conducts, the coefficient depends on how the relaxation time changes with energy, and not on its length. The second set of values has scattering in proportion to the density of states, which in doped crystals missed measurements by more, nearly always falling short, and sometimes had the wrong sign.", "Doping only moves the Fermi level in the static crystal's bands, which is crude at 10²¹ per cm³. Phonon drag and polarons are left out, and whether the crystal can be so doped or so heated isn't calculated.", "The remaining notes are on the crystal's structure and ground state.", "In a wide-gap oxide of Ti, V, Nb, Ta, Mo or W, the gap in r²SCAN is typically 0 to 15% below the measured edge of absorption, by our tests."], "caution": "Some of these results are doubtful; see the notes after them.", "values": {"net_doping_per_cm3": [1e+18, 1e+19, 1e+20, 1e+21], "seebeck_coefficient_microvolt_per_K": {"300 K": [-747, -549, -354, -169], "600 K": [-818, -619, -421, -224], "900 K": [-845, -646, -448, -249]}, "seebeck_coefficient_with_scattering_by_density_of_states_microvolt_per_K": {"300 K": [-633, -436, -248, -114], "600 K": [-760, -562, -366, -182], "900 K": [-811, -613, -415, -221]}, "seebeck_coefficient_by_axis_microvolt_per_K": {"a": {"300 K": [-751, -553, -357, -171], "600 K": [-819, -621, -423, -225], "900 K": [-845, -646, -448, -248]}, "c": {"300 K": [-712, -514, -320, -148], "600 K": [-796, -598, -400, -206], "900 K": [-842, -644, -446, -250]}}, "conductivity_over_relaxation_time_1e18_per_ohm_m_s": {"300 K": [0.0089, 0.089, 0.89, 8.4], "600 K": [0.0074, 0.074, 0.74, 7.1], "900 K": [0.0061, 0.061, 0.61, 5.9]}, "conductivity_over_relaxation_time_by_axis_1e18_per_ohm_m_s": {"a": {"300 K": [0.012, 0.12, 1.2, 12], "600 K": [0.01, 0.1, 1.0, 9.9], "900 K": [0.0085, 0.085, 0.85, 8.2]}, "c": {"300 K": [0.0027, 0.026, 0.26, 2.1], "600 K": [0.0018, 0.018, 0.17, 1.6], "900 K": [0.0014, 0.014, 0.14, 1.3]}}, "fermi_level_above_the_conduction_band_bottom_eV": {"300 K": [-0.15, -0.09, -0.02, 0.05], "600 K": [-0.36, -0.25, -0.12, 0.0], "900 K": [-0.6, -0.42, -0.24, -0.06]}, "conductivity_mass_in_electron_masses": {"300 K": [3.2, 3.2, 3.2, 3.3], "600 K": [3.8, 3.8, 3.8, 4.0], "900 K": [4.6, 4.6, 4.6, 4.8]}, "seebeck_mass_in_electron_masses": {"300 K": [7.1, 7.1, 7.2, 7.3], "600 K": [6.2, 6.2, 6.1, 5.9], "900 K": [5.1, 5.1, 5.0, 4.8]}, "highest_power_factor_over_relaxation_time_1e10_W_per_m_K2_s": {"300 K": 24, "600 K": 36, "900 K": 36}, "doping_at_that_power_factor_per_cm3": {"300 K": 1e+21, "600 K": 1e+21, "900 K": 1e+21}, "seebeck_coefficient_at_that_power_factor_microvolt_per_K": {"300 K": -169, "600 K": -224, "900 K": -249}, "gap_of_these_bands_eV": 4.19}, "structure": {"origin_choice": 2, "cell": {"a": 5.134, "c": 10.816}, "sites": [["Lu", "4a", 0, 0.25, 0.125], ["Nb", "4b", 0, 0.25, 0.625], ["O", "16f", 0.1828, 0.0024, 0.2845]], "relaxed_in": "r²SCAN", "starting_structure": "a guess, made by putting other elements into another crystal's structure, and relaxing or resizing it with learned potentials"}, "ground_state": {"method": "r²SCAN", "program": "dft", "energy_above_hull_meV_per_atom": 0, "magnetic_order": "none"}, "notes_on_the_results": {"notes": ["The bands have a gap of 4.19 eV, against a gap of 4.22 eV without spin–orbit coupling.", "Within 0.3 eV of their bottom, the conduction bands have minima at Γ (one valley) and at a point near k = (0.55, 0.43, 0.07) (one valley, 0.04 eV higher). Here k is in the reciprocal axes of the conventional cell. Valleys with a barrier of under 15 meV between them count as one.", "The highest power factor is sought among the dopings of 10¹⁷ to 10²¹ per cm³ that give the coefficient the carriers' own sign, and leave the Fermi level within 0.5 eV of the gap. At 300, 600 and 900 K it is still rising at one of those limits."]}, "run_times": {"this_property": ["r²SCAN+SOC single point with band energies, 3 runs (12 atoms, 75 k-points): from 10 s (bands at 44 k-points) to 34 s (bands at 174 k-points) on 16 vCPUs (AMD EPYC), summing to 54 s.", "BoltzTraP2, band interpolation and Boltzmann transport (12 atoms, 18 bands, 209 irreducible k-points): 9 s on 4 vCPUs (AMD EPYC).", "BoltzTraP2, band interpolation and search for valleys (12 atoms, 18 bands, 209 irreducible k-points): 4 s on 4 vCPUs (AMD EPYC).", "Together these used 15 vCPU-minutes."]}}